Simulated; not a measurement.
{"formula": "ZrSiS", "space_group": "P4/nmm", "property": "Seebeck coefficient against doping and temperature", "of": {"carriers": "electrons"}, "method": {"name": "Boltzmann equation at a constant relaxation time, on r²SCAN's bands with spin–orbit coupling", "program": "The DFT code and BoltzTraP2 26.3.1", "known_error": "In our tests on six undoped semimetals at 300 K, it had the wrong sign in four, and missed the measured coefficients by 9 to 177 μV/K. In later tests with the DFT code on ScAs and WSi₂, whose bands overlap by over 1 eV, it had the right signs, and missed their small coefficients by up to 7 μV/K. Our only test on a doped crystal whose bands overlap by over 0.1 eV in r²SCAN was Cu₃SbSe₄, which is really a semiconductor, and there it missed measured coefficients by up to 340 μV/K."}, "notes": ["BoltzTraP2 interpolated the bands from 683 k-points that symmetry leaves distinct, and misses further points near the edges by about 11 meV.", "Each mass is that of one parabolic band with as many electrons and the same conductivity or Seebeck coefficient. Those are of the electrons alone, and count the undoped crystal's own among them.", "The values without an axis are for grains of all orientations side by side.", "While one sign of carrier conducts, the coefficient depends on how the relaxation time changes with energy, and not on its length. The second set of values has scattering in proportion to the density of states, which in doped crystals missed measurements by more, nearly always falling short, and sometimes had the wrong sign. Among undoped semimetals it had the measured sign in CoSi, NbP, NbAs, TaAs and ScAs, but on r²SCAN's bands not in Fe₂VAl.", "Doping only moves the Fermi level in the static crystal's bands, which is crude at 10²¹ per cm³. Phonon drag and polarons are left out, and whether the crystal can be so doped or so heated isn't calculated."], "caution": "Some of these results are doubtful; see the notes after them.", "values": {"net_doping_per_cm3": [1e+18, 1e+19, 1e+20, 1e+21], "seebeck_coefficient_microvolt_per_K": {"300 K": [5, 3, -8, -39], "600 K": [13, 12, 3, -46], "900 K": [20, 19, 13, -32]}, "seebeck_coefficient_with_scattering_by_density_of_states_microvolt_per_K": {"300 K": [2, 2, 0, -8], "600 K": [21, 21, 17, -8], "900 K": [34, 34, 31, 5]}, "seebeck_coefficient_by_axis_microvolt_per_K": {"a": {"300 K": [8, 7, -6, -40], "600 K": [17, 16, 6, -46], "900 K": [24, 23, 17, -31]}, "c": {"300 K": [-34, -34, -37, -29], "600 K": [-43, -43, -46, -45], "900 K": [-43, -43, -46, -49]}}, "conductivity_over_relaxation_time_1e18_per_ohm_m_s": {"300 K": [100, 100, 100, 170], "600 K": [130, 130, 130, 170], "900 K": [170, 170, 170, 180]}, "conductivity_over_relaxation_time_by_axis_1e18_per_ohm_m_s": {"a": {"300 K": [140, 140, 140, 240], "600 K": [190, 190, 190, 240], "900 K": [240, 240, 230, 250]}, "c": {"300 K": [24, 24, 25, 44], "600 K": [27, 27, 28, 42], "900 K": [30, 30, 31, 40]}}, "undoped_seebeck_coefficient_microvolt_per_K": {"300 K": 5, "600 K": 14, "900 K": 20}, "undoped_seebeck_coefficient_with_scattering_by_density_of_states_microvolt_per_K": {"300 K": 2, "600 K": 22, "900 K": 34}, "undoped_seebeck_coefficient_by_axis_microvolt_per_K": {"a": {"300 K": 8, "600 K": 18, "900 K": 24}, "c": {"300 K": -34, "600 K": -43, "900 K": -43}}, "undoped_conductivity_over_relaxation_time_1e18_per_ohm_m_s": {"300 K": 100, "600 K": 130, "900 K": 170}, "undoped_conductivity_over_relaxation_time_by_axis_1e18_per_ohm_m_s": {"a": {"300 K": 140, "600 K": 190, "900 K": 240}, "c": {"300 K": 24, "600 K": 27, "900 K": 30}}, "undoped_carriers_of_each_sign_per_cm3": {"300 K": 2.2e+20, "600 K": 3.4e+20, "900 K": 4.9e+20}, "fermi_level_above_the_conduction_band_bottom_eV": {"300 K": [0.11, 0.11, 0.12, 0.23], "600 K": [0.11, 0.11, 0.12, 0.22], "900 K": [0.1, 0.1, 0.11, 0.21]}, "conductivity_mass_in_electron_masses": {"300 K": [0.12, 0.13, 0.13, 0.18], "600 K": [0.16, 0.16, 0.16, 0.2], "900 K": [0.19, 0.19, 0.2, 0.23]}, "seebeck_mass_in_electron_masses": {"300 K": [1.2, 1.2, 1.3, 1.6], "600 K": [1.4, 1.4, 1.4, 1.4], "900 K": [1.4, 1.4, 1.4, 1.3]}, "highest_power_factor_over_relaxation_time_1e10_W_per_m_K2_s": {"300 K": 26, "600 K": 37, "900 K": 19}, "doping_at_that_power_factor_per_cm3": {"300 K": 9e+20, "600 K": 1e+21, "900 K": 1e+21}, "seebeck_coefficient_at_that_power_factor_microvolt_per_K": {"300 K": -40, "600 K": -46, "900 K": -32}, "overlap_of_these_bands_eV": 0.39}, "structure": {"origin_choice": 2, "cell": {"a": 3.549, "c": 8.146}, "sites": [["Zr", "2c", 0.25, 0.25, 0.2684], ["Si", "2a", 0.75, 0.25, 0], ["S", "2c", 0.25, 0.25, 0.6228]], "relaxed_in": "r²SCAN", "starting_structure": "a measured one from the Crystallography Open Database"}, "ground_state": {"method": "r²SCAN", "program": "dft", "energy_above_hull_meV_per_atom": 0, "magnetic_order": "none"}, "notes_on_the_results": {"notes": ["The undoped crystal's own electrons and holes change the coefficient by 10 μV/K or more up to 10²¹ per cm³ at 300 K, up to 10²¹ at 600 K and up to 10²¹ at 900 K, and the second set's often at heavier doping and lower temperature too. Those values, of which some even have their sign reversed, hang on the overlap, and on giving electrons and holes the same relaxation time. r²SCAN can close a real gap.", "The bands have an overlap of 0.39 eV, against an overlap of 0.38 eV without spin–orbit coupling. A narrow gap or an overlap can change much with the method, and these results with it.", "Within 0.3 eV of their bottom, the conduction bands have minima at a point near k = (0.27, 0.06, 0.5) (8 valleys), at a point near k = (0.19, 0.14, 0.46) (4 valleys, 0.04 eV higher), at a point near k = (0.41, 0, 0) (4 valleys, 0.16 eV higher) and at a point near k = (0.31, 0.09, 0) (8 valleys, 0.18 eV higher). Here k is in the reciprocal axes of the conventional cell. Valleys with a barrier of under 15 meV between them count as one.", "If the real crystal has a gap, even HSE06 may leave it too narrow or closed, since the structure was relaxed without one, which can move the bonds that set it.", "The undoped values hang on the overlap, and the coefficient above all on the assumption that electrons and holes have the same relaxation time.", "The highest power factor is sought among the dopings of 10¹⁷ to 10²¹ per cm³ that give the coefficient the carriers' own sign, and leave the Fermi level within 0.5 eV of the overlap. At 600 and 900 K it is still rising at one of those limits. At 300, 600 and 900 K its coefficient is under 100 μV/K in size, so the carriers' own conduction of heat would leave a poor thermoelectric."]}, "run_times": {"this_property": ["r²SCAN+SOC single point with band energies, 4 runs (6 atoms, 486 k-points): from 9 s (bands at 50 k-points) to 19 s (bands at 265 k-points) on 16 vCPUs (AMD EPYC), summing to 57 s.", "BoltzTraP2, band interpolation and Boltzmann transport (6 atoms, 7 bands, 683 irreducible k-points): 27 s on 4 vCPUs (AMD EPYC).", "BoltzTraP2, band interpolation and search for valleys (6 atoms, 7 bands, 683 irreducible k-points): 23 s on 4 vCPUs (AMD EPYC).", "Together these used 19 vCPU-minutes."]}}